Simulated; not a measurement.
{"formula": "Hf6N", "space_group": "P-31m", "property": "plasma frequency and Fermi velocity", "method": {"name": "r²SCAN", "program": "The DFT code and BoltzTraP2 26.3.1", "known_error": "In our tests on 28 metals, its plasma frequencies missed the measured ones by 13% in the median and were mostly too high, most of all in the magnets Fe and FeSn, at 1.7 and 2.6 times the measured."}, "notes": ["BoltzTraP2 interpolated the bands from 205 irreducible k-points. The sums over the Fermi surface are at 300 K, without spin–orbit coupling. The plasma frequency is Drude's, unscreened. All electrons are taken to have one mean free path λ, which isn't calculated. Correlations that make electrons heavier are left out."], "caution": "The crystal's structure or ground state is in some doubt; see the notes after the results.", "values": {"plasma_frequency_eV": 2.41, "rms_fermi_velocity_1e5_m_per_s": 2.59, "resistivity_times_mean_free_path_1e-16_ohm_m2": 23.6, "lowest_plasma_frequency_eV": 2.11, "highest_plasma_frequency_eV": 2.91, "resistivity_times_mean_free_path_along_best_axis_1e-16_ohm_m2": 16.3, "resistivity_times_mean_free_path_along_worst_axis_1e-16_ohm_m2": 30.4}, "structure": {"cell": {"a": 5.569, "c": 5.122}, "sites": [["Hf", "6k", 0.327, 0, 0.2535], ["N", "1a", 0, 0, 0]], "relaxed_in": "r²SCAN", "starting_structure": "a calculated one, made by putting other elements into a structure from the Materials Project or the Crystallography Open Database and relaxing it with the learned potential PET-OMat"}, "ground_state": {"method": "r²SCAN", "program": "dft", "energy_above_hull_meV_per_atom": 11, "magnetic_order": "none"}, "notes_on_the_results": {"notes": ["The plasma frequency is 2.11 eV in the ab plane and 2.91 along c, with a root mean square of 2.41. On their own k-mesh, these sums have 0.65 states per eV and atom at the Fermi level.", "The resistivity times λ is 30.4 × 10⁻¹⁶ Ω m² in the ab plane and 16.3 along c, with a harmonic mean of 23.6.", "The remaining notes are on the crystal's structure and ground state.", "The crystal lies 11 meV per atom above another structure of this formula, one from OQMD in space group P-31c."]}, "run_times": {"this_property": ["r²SCAN single point with band energies (7 atoms, 392 k-points, bands at 88 k-points): 23 s on 4 vCPUs (AMD EPYC).", "r²SCAN single point with band energies, 2 runs (7 atoms, 392 k-points): 13 s (bands at 320 k-points) and 14 s (bands at 205 k-points) on 16 vCPUs (AMD EPYC).", "BoltzTraP2, band interpolation and Boltzmann transport, 2 runs (7 atoms): 4 s (6 bands, 88 irreducible k-points) and 5 s (7 bands, 205 irreducible k-points) on 4 vCPUs (AMD EPYC).", "Together these used 9.3 vCPU-minutes."]}}